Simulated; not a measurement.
{"formula": "K3BP2", "space_group": "C2/c", "property": "infrared spectrum", "method": {"name": "r²SCAN+rVV10, from the harmonic vibrations at Γ and the Born charges, with the response to a field in r²SCAN", "program": "dft", "known_error": "In our tests of r²SCAN on 200 measured infrared and Raman lines of 41 crystals, half of the frequencies were within 1.6% and nine in ten within 7%, soft ones worst, but no intensity was compared with a measurement."}, "notes": ["By symmetry, the optical modes are 8Ag + 10Bg, seen in Raman spectra alone; and 7Au + 8Bu, seen in infrared spectra alone.", "Only a few kinds of bond are examined in naming a mode's motion, so it may also stretch others.", "The lines are at their harmonic, transverse frequencies. Stability away from Γ wasn't calculated. Intensities are areas, averaged over directions and for a mole of the formula as it's written. A relative one has the largest as 100, and is null where symmetry forbids the line. Brackets give the direction of the field that is absorbed. Only the main shares of the kinetic energy are given.", "The remaining notes are on the crystal's structure and ground state.", "The gap in r²SCAN+rVV10 is typically 20 to 30% too narrow, by our tests."], "structure": {"cell": {"a": 9.245, "b": 8.787, "c": 8.996, "beta": 111.52}, "sites": [["K", "4e", 0, 0.152, 0.25], ["K", "8f", 0.2049, 0.4492, 0.9829], ["B", "4e", 0, 0.7826, 0.25], ["P", "8f", 0.1279, 0.2217, 0.6443]], "relaxed_in": "r²SCAN+rVV10", "starting_structure": "a measured one from the Crystallography Open Database"}, "values": {"infrared_active_lines": 15, "strongest_line_cm-1": 1134, "its_intensity_km_per_mol": 1875, "total_intensity_km_per_mol": 2573, "highest_polar_longitudinal_frequency_cm-1": 1179, "lines": [{"frequency_cm-1": 70, "symmetry": "Ag", "relative_intensity": null, "raman_active": true, "kinetic_energy": "K 78%, P 21%"}, {"frequency_cm-1": 76, "symmetry": "Au (∥ b)", "relative_intensity": 0, "raman_active": false, "kinetic_energy": "K 98%"}, {"frequency_cm-1": 76, "symmetry": "Bg", "relative_intensity": null, "raman_active": true, "kinetic_energy": "K 85%"}, {"frequency_cm-1": 81, "symmetry": "Bu (⊥ b)", "relative_intensity": 0, "raman_active": false, "kinetic_energy": "K 88%"}, {"frequency_cm-1": 89, "symmetry": "Ag", "relative_intensity": null, "raman_active": true, "kinetic_energy": "K 94%"}, {"frequency_cm-1": 94, "symmetry": "Bu (⊥ b)", "relative_intensity": 3, "raman_active": false, "kinetic_energy": "P 74%, K 24%", "motion": "turns BP₂ groups"}, {"frequency_cm-1": 95, "symmetry": "Bg", "relative_intensity": null, "raman_active": true, "kinetic_energy": "K 72%, P 28%"}, {"frequency_cm-1": 96, "symmetry": "Ag", "relative_intensity": null, "raman_active": true, "kinetic_energy": "K 61%, P 36%"}, {"frequency_cm-1": 100, "symmetry": "Bg", "relative_intensity": null, "raman_active": true, "kinetic_energy": "K 89%"}, {"frequency_cm-1": 102, "symmetry": "Bu (⊥ b)", "relative_intensity": 3, "raman_active": false, "kinetic_energy": "K 90%"}, {"frequency_cm-1": 103, "symmetry": "Au (∥ b)", "relative_intensity": 2, "raman_active": false, "kinetic_energy": "K 82%, P 18%"}, {"frequency_cm-1": 103, "symmetry": "Bg", "relative_intensity": null, "raman_active": true, "kinetic_energy": "K 54%, P 40%"}, {"frequency_cm-1": 110, "symmetry": "Bg", "relative_intensity": null, "raman_active": true, "kinetic_energy": "K 66%, P 30%"}, {"frequency_cm-1": 112, "symmetry": "Ag", "relative_intensity": null, "raman_active": true, "kinetic_energy": "P 71%, K 24%"}, {"frequency_cm-1": 125, "symmetry": "Au (∥ b)", "relative_intensity": 0, "raman_active": false, "kinetic_energy": "P 84%, K 16%", "motion": "turns BP₂ groups"}, {"frequency_cm-1": 129, "symmetry": "Ag", "relative_intensity": null, "raman_active": true, "kinetic_energy": "K 78%, P 22%"}, {"frequency_cm-1": 129, "symmetry": "Bu (⊥ b)", "relative_intensity": 4, "raman_active": false, "kinetic_energy": "K 67%, P 28%"}, {"frequency_cm-1": 133, "symmetry": "Au (∥ b)", "relative_intensity": 3, "raman_active": false, "kinetic_energy": "K 77%, P 22%"}, {"frequency_cm-1": 134, "symmetry": "Bg", "relative_intensity": null, "raman_active": true, "kinetic_energy": "P 52%, K 47%"}, {"frequency_cm-1": 150, "symmetry": "Bu (⊥ b)", "relative_intensity": 3, "raman_active": false, "kinetic_energy": "K 60%, P 37%"}, {"frequency_cm-1": 152, "symmetry": "Bg", "relative_intensity": null, "raman_active": true, "kinetic_energy": "P 78%", "motion": "shifts BP₂ groups"}, {"frequency_cm-1": 153, "symmetry": "Bu (⊥ b)", "relative_intensity": 9, "raman_active": false, "kinetic_energy": "P 53%, K 45%"}, {"frequency_cm-1": 153, "symmetry": "Ag", "relative_intensity": null, "raman_active": true, "kinetic_energy": "K 62%, P 37%"}, {"frequency_cm-1": 163, "symmetry": "Bg", "relative_intensity": null, "raman_active": true, "kinetic_energy": "K 73%, P 26%"}, {"frequency_cm-1": 164, "symmetry": "Au (∥ b)", "relative_intensity": 6, "raman_active": false, "kinetic_energy": "K 64%, P 34%"}, {"frequency_cm-1": 387, "symmetry": "Ag", "relative_intensity": null, "raman_active": true, "kinetic_energy": "B 89%", "motion": "bends BP₂ groups"}, {"frequency_cm-1": 390, "symmetry": "Au (∥ b)", "relative_intensity": 2, "raman_active": false, "kinetic_energy": "B 90%", "motion": "bends BP₂ groups"}, {"frequency_cm-1": 399, "symmetry": "Bg", "relative_intensity": null, "raman_active": true, "kinetic_energy": "B 91%", "motion": "bends BP₂ groups"}, {"frequency_cm-1": 404, "symmetry": "Bu (⊥ b)", "relative_intensity": 2, "raman_active": false, "kinetic_energy": "B 91%", "motion": "bends BP₂ groups"}, {"frequency_cm-1": 504, "symmetry": "Au (∥ b)", "relative_intensity": 0, "raman_active": false, "kinetic_energy": "P 99%", "motion": "stretches B–P symmetrically"}, {"frequency_cm-1": 506, "symmetry": "Ag", "relative_intensity": null, "raman_active": true, "kinetic_energy": "P 99%", "motion": "stretches B–P symmetrically"}, {"frequency_cm-1": 1134, "symmetry": "Bu (⊥ b)", "relative_intensity": 100, "raman_active": false, "kinetic_energy": "B 85%, P 15%", "motion": "stretches B–P antisymmetrically"}, {"frequency_cm-1": 1140, "symmetry": "Bg", "relative_intensity": null, "raman_active": true, "kinetic_energy": "B 85%, P 15%", "motion": "stretches B–P antisymmetrically"}]}, "ground_state": {"method": "r²SCAN+rVV10", "program": "dft", "energy_above_hull_meV_per_atom": 0, "magnetic_order": "none"}, "notes_on_the_results": {"notes": ["The Born charges, as means over directions and each element's atoms, are 1.07 for K, 0.70 for B and −1.95 for P. A line's dipole needn't follow from the mean Born charges, since their principal values run from −0.85 to 3.75 for B and from −3.42 to −1.19 for P."]}, "run_times": {"this_property": ["r²SCAN+rVV10 finite-difference Γ-point phonons with their ground state (12 atoms, 45 k-points): 36 s on 16 vCPUs (AMD EPYC).", "r²SCAN DFPT permittivity and Born charges with their ground state (12 atoms, 45 k-points, further k-points of its own for the field's response): 20 s on 16 vCPUs (AMD EPYC).", "Together these used 15 vCPU-minutes."]}}